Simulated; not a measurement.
{"formula": "La3Ag2In7", "space_group": "R-3m", "property": "electric field gradients and quadrupole couplings", "method": {"name": "r²SCAN", "program": "dft", "known_error": "In our tests on 74 crystals, 83 quadrupole couplings of various elements lay typically 10% from the measured ones, and within 25% four times in five, though small ones can be far off."}, "notes": ["The gradients are for atoms at rest. Vzz is the tensor's principal value of largest size. A coupling is the size of eQVzz/h, for the isotope's tabulated quadrupole moment Q (Stone, IAEA, INDC(NDS)-0833, 2021). A site's number counts its element's sites in the structure's order.", "Spin–orbit coupling is left out, which can move the gradients at and beside In. In our tests it moved some heavy elements' by next to nothing, and Bi's in Bi₂Se₃ by over half."], "caution": "Some of these results are doubtful; see the notes after them.", "values": {"sites": {"La1": {"Vzz_1e21_V_per_m2": 4.24, "asymmetry": 0.0, "isotope": "139La", "quadrupole_coupling_size_MHz": 21.1, "highest_NQR_line_MHz": 4.53}, "La2": {"Vzz_1e21_V_per_m2": null}, "Ag": {"Vzz_1e21_V_per_m2": -2.24, "asymmetry": 0.0}, "In1": {"Vzz_1e21_V_per_m2": 8.41, "asymmetry": 0.0, "Vzz_axis": "along c", "isotope": "115In", "quadrupole_coupling_size_MHz": 157, "highest_NQR_line_MHz": 26.2}, "In2": {"Vzz_1e21_V_per_m2": 7.5, "asymmetry": 0.06, "Vzz_axis": "at 63° to its shortest bond (to Ag)", "isotope": "115In", "quadrupole_coupling_size_MHz": 140, "highest_NQR_line_MHz": 23.3}}}, "structure": {"cell": {"a": 6.106, "c": 28.403}, "sites": [["La", "3a", 0, 0, 0], ["La", "6c", 0, 0, 0.1414], ["Ag", "6c", 0, 0, 0.3363], ["In", "3b", 0, 0, 0.5], ["In", "18h", 0.1621, 0.8379, 0.2531]], "relaxed_in": "r²SCAN", "starting_structure": "a calculated one from the Alexandria database"}, "ground_state": {"method": "r²SCAN", "program": "dft", "energy_above_hull_meV_per_atom": 32, "magnetic_order": "none"}, "notes_on_the_results": {"notes": ["In 10²¹ V/m², Vzz comes out as −0.08 (asymmetry 0.00) at La2. That isn't given as a value, since it changes much with the k-points.", "By Löwdin's projections, In1's p orbital along the axis of Vzz holds 0.60 electrons, and the two across it 0.76 each on average; In2's p orbital along the axis of Vzz holds 0.65 electrons, and the two across it 0.83 each on average. These counts move charge from anions to cations, so they compare only between sites with like neighbours, and to about 0.03 electron. In our tests an imbalance of under 0.2 electron followed the gradient poorly.", "At La1 and Ag, a coarser mesh of k-points may change the gradient by up to a quarter, or by 0.04 × 10²¹ V/m² where it is small."]}, "run_times": {"this_property": ["r²SCAN single point with electric field gradients (12 atoms, 784 k-points): 14 s on 16 vCPUs (Intel Xeon).", "r²SCAN single point with electric field gradients (12 atoms, 320 k-points): 33 s on 4 vCPUs (Intel Xeon).", "r²SCAN single point (12 atoms, 320 k-points): 51 s on 4 vCPUs (Intel Xeon).", "Together these used 9.3 vCPU-minutes."]}}